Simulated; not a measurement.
{"formula": "Cu6ScO8I", "space_group": "Fm-3m", "property": "magnetic ground state among collinear orders", "method": {"name": "r²SCAN", "program": "dft", "known_error": "On oxides and halides that come out as metals without a U in our tests, it told rightly whether a magnet has a net moment or is an antiferromagnet in 25 of 44, and gave moments to 32 of 38 that have no magnetic order. Its competing phases and elements may have used any of our builds. Put on one zero, their energies agreed within 0.13 meV per atom in nine of ten, but about one magnetic run in fifty ended in another state."}, "notes": ["The moments are spins alone, and a site's is that within a sphere whose radius is about 0.4 of its atom's shortest bond.", "The values with spin–orbit coupling rest on a further run, with no atom moved and the spins started along c. All the others leave it out.", "The polarisation is averaged over about 0.1 eV.", "Without a U, r²SCAN can turn an insulating oxide or halide with moments into a metal.", "r²SCAN can give a metal moments that are too large, or that the real one lacks, and can choose the wrong order."], "caution": "Some of these results are doubtful; see the notes after them.", "values": {"magnetic_order": "ferromagnetic", "kind_of_order_is_decided_in_this_method": true, "net_moment_μB_per_formula_unit": 4.0, "magnetisation_T": 0.25, "site_moments_μB": {"Cu": 0.46, "I": 0.06, "O": 0.14}, "spin_polarisation_at_fermi_level_percent": 100, "whole_band_gap_of_the_insulating_spin_eV": 0.69, "with_spin_orbit": {"sizes_of_spin_moments_μB": {"Cu": 0.45}, "net_spin_moment_μB_per_formula_unit": 3.99}, "without_it_on_the_same_k_points": {"sizes_of_spin_moments_μB": {"Cu": 0.46}, "net_spin_moment_μB_per_formula_unit": 4.0}, "list_of_orders": [{"order": "parallel spins", "energy_meV_per_magnetic_atom": 0}, {"order": "spins opposed in 1/4 of the Cu–Cu pairs at 3.22 Å, half of the bridged Cu–Cu pairs at 4.56 Å and half at 6.45 Å", "energy_meV_per_magnetic_atom": 7.0}, {"order": "spins opposed in 1/3 of the Cu–Cu pairs at 3.22 Å, 1/3 of the bridged Cu–Cu pairs at 4.56 Å and 2/3 at 6.45 Å", "energy_meV_per_magnetic_atom": 7.0}]}, "structure": {"cell": {"a": 9.118}, "sites": [["Cu", "24d", 0, 0.25, 0.25], ["Sc", "4a", 0, 0, 0], ["I", "4b", 0.5, 0.5, 0.5], ["O", "32f", 0.1407, 0.1407, 0.1407]], "relaxed_in": "r²SCAN", "starting_structure": "a calculated one, made by putting other elements into a structure from the Materials Project or the Crystallography Open Database and relaxing it with the learned potential PET-OMat"}, "ground_state": {"method": "r²SCAN", "program": "dft", "energy_above_hull_meV_per_atom": 0}, "notes_on_the_results": {"notes": ["By their coarse meshes of k-points, the list's energies can be several meV off.", "The pairs that I bridges at over 140° are Cu–I–Cu at 6.45 Å (180°).", "This is the lowest state found from ten collinear starts. The list's distances and energies, per Cu, are from rougher runs with fewer k-points, on the structure relaxed from parallel spins. With the two compared states relaxed and with the full k-points, the best other state (spins opposed in 1/3 of the Cu–Cu pairs at 3.22 Å, 1/3 of bridged Cu–Cu at 4.56 Å and 2/3 at 6.45 Å) lies 5.4 meV per Cu higher. The list leaves out further states, from +9.1 up.", "It is a half-metal, with its gap in the minority spin."]}}